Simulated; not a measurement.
{"formula": "Ag3VO4", "space_group": "C2/c", "property": "Seebeck coefficient against doping and temperature", "of": {"carriers": "holes"}, "method": {"name": "Boltzmann equation at a constant relaxation time, on r²SCAN's bands with spin–orbit coupling", "program": "The DFT code and BoltzTraP2 26.3.1", "known_error": "In our only tests with gaps over 1 eV in r²SCAN, on three oxides and TiCoSb, whose gaps reach 2.2 eV, it fell short of all 14 measured coefficients, typically by a third. Our checks add no k-points between the lines that a note describes, so a value can occasionally be off by several times what they show, above all where many bands cross near an edge, as in a supercell."}, "notes": ["Each mass is that of one parabolic band with as many holes and the same conductivity or Seebeck coefficient. Those are of the holes alone, and count the undoped crystal's own among them.", "The values without an axis are for grains of all orientations side by side. In so low a symmetry the axes are the conductivity's principal ones, which are found anew at each doping and temperature.", "While one sign of carrier conducts, the coefficient depends on how the relaxation time changes with energy, and not on its length. The second set of values has scattering in proportion to the density of states, which in doped crystals missed measurements by more, nearly always falling short, and sometimes had the wrong sign.", "The highest power factor is sought among the dopings of 10¹⁷ to 10²¹ per cm³ that give the coefficient the carriers' own sign, and leave the Fermi level within 0.5 eV of the gap.", "Doping only moves the Fermi level in the static crystal's bands, which is crude at 10²¹ per cm³. Phonon drag and polarons are left out, and whether the crystal can be so doped or so heated isn't calculated.", "The remaining notes are on the crystal's structure and ground state.", "r²SCAN puts Cu's and Ag's filled d levels too high, so such a compound's gap is typically 0.8 to 1.5 eV too narrow, and can close."], "caution": "Some of these results are doubtful; see the notes after them.", "values": {"net_doping_per_cm3": [1e+18, 1e+19, 1e+20, 1e+21], "seebeck_coefficient_microvolt_per_K": {"300 K": [616, 419, 228, 80], "600 K": [707, 509, 313, 130], "900 K": [548, 551, 356, 164]}, "seebeck_coefficient_with_scattering_by_density_of_states_microvolt_per_K": {"300 K": [557, 359, 171, 43], "600 K": [648, 450, 256, 84], "900 K": [372, 497, 305, 120]}, "seebeck_coefficient_by_axis_microvolt_per_K": {"best conducting": {"300 K": [622, 424, 234, 85], "600 K": [712, 514, 317, 132], "900 K": [587, 552, 356, 162]}, "second": {"300 K": [614, 416, 226, 74], "600 K": [703, 505, 309, 128], "900 K": [553, 551, 356, 167]}, "third": {"300 K": [597, 399, 207, 60], "600 K": [688, 490, 295, 125], "900 K": [357, 546, 356, 175]}}, "conductivity_over_relaxation_time_1e18_per_ohm_m_s": {"300 K": [0.019, 0.19, 1.9, 16], "600 K": [0.016, 0.16, 1.6, 13], "900 K": [0.016, 0.13, 1.3, 11]}, "conductivity_over_relaxation_time_by_axis_1e18_per_ohm_m_s": {"best conducting": {"300 K": [0.038, 0.38, 3.7, 33], "600 K": [0.033, 0.32, 3.2, 28], "900 K": [0.033, 0.27, 2.6, 23]}, "second": {"300 K": [0.011, 0.11, 1.1, 8.7], "600 K": [0.009, 0.09, 0.88, 7.4], "900 K": [0.009, 0.072, 0.71, 6.2]}, "third": {"300 K": [0.0092, 0.091, 0.86, 5.3], "600 K": [0.0063, 0.063, 0.61, 4.6], "900 K": [0.007, 0.049, 0.48, 4.1]}}, "undoped_seebeck_coefficient_microvolt_per_K": {"600 K": null, "900 K": -124}, "undoped_seebeck_coefficient_with_scattering_by_density_of_states_microvolt_per_K": {"600 K": -338, "900 K": -354}, "undoped_seebeck_coefficient_by_axis_microvolt_per_K": {"best conducting": {"600 K": null, "900 K": -23}, "second": {"600 K": -468, "900 K": -407}, "third": {"600 K": 21, "900 K": -117}}, "undoped_conductivity_over_relaxation_time_1e18_per_ohm_m_s": {"600 K": 0.00016, "900 K": 0.011}, "undoped_conductivity_over_relaxation_time_by_axis_1e18_per_ohm_m_s": {"best conducting": {"600 K": 0.00029, "900 K": 0.019}, "second": {"600 K": 9.9e-05, "900 K": 0.0069}, "third": {"600 K": 8.1e-05, "900 K": 0.0058}}, "undoped_carriers_of_each_sign_per_cm3": {"600 K": 4600000000000000.0, "900 K": 3.4e+17}, "fermi_level_below_the_valence_band_top_eV": {"300 K": [-0.12, -0.06, 0.01, 0.12], "600 K": [-0.3, -0.18, -0.06, 0.09], "900 K": [-0.5, -0.33, -0.15, 0.06]}, "conductivity_mass_in_electron_masses": {"300 K": [1.5, 1.5, 1.5, 1.8], "600 K": [1.8, 1.8, 1.8, 2.1], "900 K": [2.2, 2.2, 2.2, 2.5]}, "seebeck_mass_in_electron_masses": {"300 K": [2.6, 2.6, 2.6, 2.8], "600 K": [2.6, 2.6, 2.6, 2.5], "900 K": [2.5, 2.5, 2.5, 2.3]}, "highest_power_factor_over_relaxation_time_1e10_W_per_m_K2_s": {"300 K": 12, "600 K": 24, "900 K": 31}, "doping_at_that_power_factor_per_cm3": {"300 K": 4e+20, "600 K": 6e+20, "900 K": 8e+20}, "seebeck_coefficient_at_that_power_factor_microvolt_per_K": {"300 K": 136, "600 K": 170, "900 K": 183}, "gap_of_these_bands_eV": 1.15}, "structure": {"cell": {"a": 10.083, "b": 4.986, "c": 10.202, "beta": 115.64}, "sites": [["Ag", "4a", 0, 0, 0], ["Ag", "8f", 0.2378, 0.4528, 0.0945], ["V", "4e", 0, 0.5358, 0.25], ["O", "8f", 0.0931, 0.3329, 0.3979], ["O", "8f", 0.1207, 0.2653, 0.7127]], "relaxed_in": "r²SCAN", "starting_structure": "a measured one from the Crystallography Open Database"}, "ground_state": {"method": "r²SCAN", "program": "dft", "energy_above_hull_meV_per_atom": 0, "magnetic_order": "none"}, "notes_on_the_results": {"notes": ["The undoped crystal's own electrons and holes change the coefficient by 10 μV/K or more up to 10¹⁸ per cm³ at 900 K, and the second set's often at heavier doping and lower temperature too. Those values hang on the gap, and on giving electrons and holes the same relaxation time. r²SCAN usually makes a gap too narrow. HSE06 gives these bands a gap of 2.03 eV.", "The bands have a gap of 1.15 eV, against a gap of 1.16 eV without spin–orbit coupling.", "Within 0.3 eV of their top, the valence bands have maxima at a point near k = (0.01, 0.58, −0.01) (2 valleys) and at the zone-boundary point k = (1, 0, 0) (one valley, 0.26 eV lower). Here k is in the reciprocal axes of the conventional cell. Valleys with a barrier of under 15 meV between them count as one. Where two bands cross, the interpolation can make the crossing look like a valley.", "The sums count the calculated bands' states within 1.2 eV of the band edges, with BoltzTraP2's limit on the Fermi function's argument (fd._FD_XMAX) set to 60. For the second set, our script finds the mean squared velocity at each energy in bins of 0.005 meV, on up to eight randomly shifted k-meshes.", "BoltzTraP2 interpolated the bands from 735 k-points that symmetry leaves distinct, and misses further points near the edges by about 1 meV. The crystal's lattice planes lie up to 9.2 Å apart, so each k-point near a band edge was put on a line of 12 across the zone, at right angles to those planes. As a check, the sums were repeated with lines of half as many, and with a Fourier series that is smoother from one line to the next, each time with other random shifts. That changes the given tables of Seebeck coefficients and conductivities by 4% or less, with a coefficient's size taken as at least 86 μV/K and at most 500. Any that it changes by over 5%, or doesn't give, is null, as is an axis's coefficient wherever its conductivity is. So is any mass or power factor that rests on one, or itself changes by over 10%, or whose best doping isn't settled.", "The undoped values hang on the gap, and the coefficient above all on the assumption that electrons and holes have the same relaxation time. At 600 K they hold only for a perfect crystal, since a real one's defects can outnumber so few carriers. At 300 K so few carriers cross the gap that they aren't given."]}, "run_times": {"this_property": ["r²SCAN+SOC single point with band energies, 6 runs (16 atoms, 50 k-points): from 40 s (bands at 115 k-points) to 2.8 min (bands at 164 k-points) on 16 vCPUs, summing to 7.8 min.", "BoltzTraP2, band interpolation and Boltzmann transport, 3 runs (16 atoms, 12 bands): from 12 s to 14 s (both of those: 735 irreducible k-points) on 4 vCPUs (AMD EPYC), summing to 39 s.", "BoltzTraP2, band interpolation and search for valleys (16 atoms, 12 bands, 247 irreducible k-points): 2 s on 4 vCPUs (AMD EPYC).", "Together these used 2.1 vCPU-hours."]}}